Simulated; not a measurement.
{"formula": "ScB3O6", "space_group": "C2", "property": "orbital make-up of the electronic states", "method": {"name": "r²SCAN, with Löwdin's projections of the states", "program": "our DFT code", "known_error": "In our tests on 61 crystals, our DFT code and VASP agreed within 0.05 eV on a centre and 1 point on a share nine times in ten, but another choice of orbitals often changes a share by 10 to 60% of itself, and typically moves a centre by 0.1 eV, or by 0.3 for an early metal's d and 0.7 for a metal's p."}, "notes": ["Our DFT code projects the states on free atoms' orbitals, made orthogonal by Löwdin's method, and our own script averages over energy, so counts and shares are approximate.", "A shell's centre is the mean energy of the middle 80% of its filled states, over all its element's atoms, and its marks are the means around their 10% and 90% points. Its count includes its share of the bonds, so a formally empty shell has one too.", "What a shell has below the lowest energy that is counted, as in the 2s bands of N, O and F, is left out, so its count can be short.", "Energies are from the valence-band top, and states are counted down to −12 eV. A shell may have gaps between its marks, so its centre is a mean and needn't be a level. Weight in a distant band can pull a mark far out, and the centre too.", "The shares of the highest filled and the lowest empty state are means over any states that are degenerate with them. Those within 0.3 eV can differ, since a flatter band nearby can outweigh that state.", "The rest of the states lies in shells that aren't named, such as most elements' outer s, or in no orbital, as between the atoms. Most metals' empty p shells aren't projected on, so their neighbours' counts and shares take in part of that weight.", "The d shell of Sc is wide enough to take in part of the neighbours' states, so its weight in the filled states can be too high.", "The remaining notes are on the crystal's structure and ground state.", "The gap in r²SCAN is typically 20 to 30% too narrow, by our tests."], "values": {"filled_shells": {"Sc 3d": {"electrons_per_atom": 1.1, "centre_eV": -2.75, "lower_mark_eV": -5.6, "upper_mark_eV": -1.0}, "B 2p": {"electrons_per_atom": 1.1, "centre_eV": -4.86, "lower_mark_eV": -7.3, "upper_mark_eV": -2.4}, "O 2p": {"electrons_per_atom": 4.9, "centre_eV": -2.85, "lower_mark_eV": -7.1, "upper_mark_eV": -0.6}}, "shares_within_0.3_eV_of_the_valence_band_top_percent": {"O 2p": 96, "B 2p": 2, "Sc 3d": 1, "the rest": 1}, "shares_within_0.3_eV_of_the_conduction_band_bottom_percent": {"Sc 3d": 94, "O 2p": 4, "B 2p": 1, "the rest": 2}, "shares_of_the_highest_filled_state_percent": {"O 2p": 98, "B 2p": 1, "the rest": 1}, "shares_of_the_lowest_empty_state_percent": {"Sc 3d": 96, "O 2p": 1, "B 2p": 1, "the rest": 2}}, "structure": {"cell": {"a": 6.078, "b": 5.854, "c": 6.479, "beta": 94.95}, "sites": [["Sc", "2a", 0, 0, 0], ["B", "2b", 0, 0.8787, 0.5], ["B", "4c", 0.2181, 0.1877, 0.7052], ["O", "4c", 0.0531, 0.0212, 0.6874], ["O", "4c", 0.1869, 0.7414, 0.4657], ["O", "4c", 0.2458, 0.7659, 0.0943]], "relaxed_in": "r²SCAN", "starting_structure": "a calculated one, made by putting other elements into a structure from the Materials Project or the Crystallography Open Database and relaxing it with the learned potential PET-OMat"}, "ground_state": {"method": "r²SCAN", "program": "our DFT code", "energy_above_hull_meV_per_atom": 42, "magnetic_order": "none"}, "run_times": {"this_property": ["Our DFT code, r²SCAN single point with density of states (10 atoms, 144 k-points, 1,521-point k-mesh for the density of states): 18 s on 16 vCPUs (AMD EPYC)."]}}